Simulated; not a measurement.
{"formula": "LaNi3PtB", "space_group": "P6/mmm", "property": "relaxed structure and formation energy", "method": {"name": "r²SCAN", "program": "dft", "known_error": "On alloys and other crystals with few anions or none in our tests, it missed measured formation enthalpies by 0.05 eV per atom and volumes by 1.5% on average. Its competing phases and elements may have used any of our builds. Put on one zero, their energies agreed within 0.13 meV per atom in nine of ten, but about one magnetic run in fifty ended in another state."}, "notes": ["A learned potential took the relaxation's first steps, and DFT finished it. No distortion of lower symmetry was looked for, except any that an order of spins or orbitals brings, so the crystal may be unstable against one.", "The values with spin–orbit coupling rest on a further run, with no atom moved. All the others leave it out.", "The hull is built from a list of measured and predicted phases of these elements, in the same method. Most of those were relaxed by a learned potential and then loosely by DFT, which in a few left the potential's cell as it was.", "In our tests the cohesive energies of 22 transition metals missed by 0.4 eV per atom on average, and a compound carries its elements' errors in proportion.", "The states at the Fermi level are averaged over about 0.1 eV.", "A label such as La1 counts that element's sites, in the structure's order.", "Our list of phases has no other structure of this formula, so none was compared."], "values": {"formation_energy_eV_per_atom": -0.564, "energy_above_hull_meV_per_atom": 37, "cohesive_energy_eV_per_atom": 5.52, "band_gap_eV": 0.0, "states_at_fermi_level_per_eV_per_atom": 0.39, "unenhanced_sommerfeld_coefficient_mJ_per_K2_per_mol_of_atoms": 0.92, "density_g_per_cm3": 10.43, "volume_Å3_per_atom": 13.82, "magnetic_order": "none", "formation_energy_with_spin_orbit_eV_per_atom": -0.556, "band_gap_with_spin_orbit_eV": 0.0, "states_at_fermi_level_with_spin_orbit_per_eV_per_atom": 0.41, "dimensions_of_bonding": 3, "is_polar": false, "nearest_neighbours_Å": {"Ni–B": 2.03, "Ni–Pt": 2.64, "La–Ni": 2.94, "La–Pt": 3.0}, "neighbours": {"La1": "6 Pt at 3.00 Å, 12 Ni at 3.39 Å and 2 La at 3.55 Å", "La2": "12 Ni at 2.94 Å, 6 B at 3.00 Å and 2 La at 3.55 Å", "Ni": "2 B at 2.03 Å (95° apart), 5 Ni (4 at 2.60 and 1 at 2.75 Å), 2 Pt at 2.64 Å and 4 La (2 at 2.94 and 2 at 3.39 Å)", "Pt": "6 Ni at 2.64 Å, 3 La at 3.00 Å and 3 Pt at 3.00 Å", "B": "6 Ni at 2.03 Å and 3 La at 3.00 Å [BNi₆La₃ tricapped trigonal prism]"}, "lowest_mixture_of_other_formulas": [{"formula": "LaNi12B6", "space_group": "Cmc2_1", "share_of_atoms": 0.528, "formation_energy_eV_per_atom": -0.407, "structure_is_from": "the Materials Project"}, {"formula": "LaPt", "space_group": "Cmcm", "share_of_atoms": 0.181, "formation_energy_eV_per_atom": -1.273, "structure_is_from": "the Materials Project"}, {"formula": "LaNi3Pt2", "space_group": "Cmmm", "share_of_atoms": 0.167, "formation_energy_eV_per_atom": -0.605, "structure_is_by_analogy": true}, {"formula": "LaNi4Pt", "space_group": "Cmmm", "share_of_atoms": 0.125, "formation_energy_eV_per_atom": -0.446, "structure_is_from": "the Materials Project"}], "energy_above_that_mixture_meV_per_atom": 37}, "structure": {"cell": {"a": 5.19, "c": 7.109}, "sites": [["La", "1a", 0, 0, 0], ["La", "1b", 0, 0, 0.5], ["Ni", "6i", 0.5, 0, 0.3066], ["Pt", "2c", "1/3", "2/3", 0], ["B", "2d", "1/3", "2/3", 0.5]], "relaxed_in": "r²SCAN", "before_relaxation": {"source": "a calculated one from the Open Quantum Materials Database", "space_group": "P6/mmm", "cell": {"a": 5.226, "c": 7.185}, "sites": [["La", "1a", 0, 0, 0], ["La", "1b", 0, 0, 0.5], ["Ni", "6i", 0.5, 0, 0.3066], ["Pt", "2c", "1/3", "2/3", 0], ["B", "2d", "1/3", "2/3", 0.5]]}}, "notes_on_the_results": {"notes": ["The formation energy is relative to double hcp La, ferromagnetic fcc Ni, fcc Pt and α-rhombohedral B.", "No lower state came from starting with parallel spins."]}, "run_times": {"relaxation_and_ground_state": ["The learned potential PET-OMat, first guess at the structure, which DFT may not use (12 atoms): 9 s on 4 vCPUs (Intel Xeon).", "r²SCAN single point, 5 runs (12 atoms): from 9 s (100 k-points, spin-polarised) to 29 s (700 k-points) on 4 vCPUs, summing to 1.7 min.", "r²SCAN relaxation, 2 runs (12 atoms, 4 steps): 7 s (294 k-points) and 9 s (700 k-points) on 16 vCPUs (AMD EPYC).", "r²SCAN single point with band energies (12 atoms, 384 k-points, bands at 146 k-points): 6 s on 16 vCPUs (AMD EPYC).", "r²SCAN single point with density of states (12 atoms, 144 k-points, 1,152-point k-mesh for the density of states): 27 s on 4 vCPUs (Intel Xeon).", "r²SCAN+SOC single point with density of states (12 atoms, 144 k-points, 1,152-point k-mesh for the density of states): 32 s on 16 vCPUs (Intel Xeon).", "Together these used 24 vCPU-minutes."]}}